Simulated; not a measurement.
{"formula": "Sc2Pd3Si2", "space_group": "Pbam", "property": "plasma frequency and Fermi velocity", "method": {"name": "r²SCAN", "program": "The DFT code and BoltzTraP2 26.3.1", "known_error": "In our tests on 28 metals, its plasma frequencies missed the measured ones by 13% in the median and were mostly too high, most of all in the magnets Fe and FeSn, at 1.7 and 2.6 times the measured."}, "notes": ["BoltzTraP2 interpolated the bands from 425 irreducible k-points. The sums over the Fermi surface are at 300 K, without spin–orbit coupling. The plasma frequency is Drude's, unscreened. All electrons are taken to have one mean free path λ, which isn't calculated. Correlations that make electrons heavier are left out."], "structure": {"cell": {"a": 6.406, "b": 8.732, "c": 4.032}, "sites": [["Sc", "4g", 0.1087, 0.3288, 0], ["Pd", "2a", 0, 0, 0], ["Pd", "4h", 0.1917, 0.5848, 0.5], ["Si", "4h", 0.0759, 0.8529, 0.5]], "relaxed_in": "r²SCAN", "starting_structure": "a calculated one, made by putting other elements into a structure from the Materials Project or the Crystallography Open Database and relaxing it with the learned potential PET-OMat"}, "values": {"plasma_frequency_eV": 2.49, "rms_fermi_velocity_1e5_m_per_s": 3.55, "resistivity_times_mean_free_path_1e-16_ohm_m2": 30.0, "lowest_plasma_frequency_eV": 1.95, "highest_plasma_frequency_eV": 3.19, "resistivity_times_mean_free_path_along_best_axis_1e-16_ohm_m2": 19.0, "resistivity_times_mean_free_path_along_worst_axis_1e-16_ohm_m2": 43.1}, "ground_state": {"method": "r²SCAN", "program": "dft", "energy_above_hull_meV_per_atom": 0, "magnetic_order": "none"}, "notes_on_the_results": {"notes": ["The plasma frequency is 3.19 eV along c, 2.14 along b and 1.95 along a, with a root mean square of 2.49. On their own k-mesh, these sums have 0.30 states per eV and atom at the Fermi level.", "The resistivity times λ is 19.0 × 10⁻¹⁶ Ω m² along c, 41.5 along b and 43.1 along a, with a harmonic mean of 30.0."]}, "run_times": {"this_property": ["r²SCAN single point with band energies, 5 runs (14 atoms, 180 k-points): from 10 s (bands at 69 k-points) to 22 s (bands at 425 k-points) on 16 vCPUs (AMD EPYC), summing to 91 s.", "BoltzTraP2, band interpolation and Boltzmann transport, 3 runs (14 atoms, 6 bands): from 2 s (69 irreducible k-points) to 3 s (425 irreducible k-points) on 4 vCPUs (AMD EPYC), summing to 8 s.", "Together these used 25 vCPU-minutes."]}}